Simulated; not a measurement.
{"formula": "Sb2Te2Se", "space_group": "R-3m", "property": "relaxed structure and ground state", "method": {"name": "optB86b-vdW", "program": "VASP 6.6.1", "in_general": "The crystal is relaxed with density functional theory in VASP, a plane-wave PAW code, using optB86b-vdW, a nonlocal van der Waals functional, with spin. DFT starts from a learned potential's guess (PET-MAD or PET-OMat) where that lies near the starting structure, and from the starting structure too where the guess goes far. A few collinear magnetic orders are tried wherever a moment survives, and the relaxation keeps the starting symmetry unless such an order lowers it. All this is at 0 K, for perfectly ordered crystals, without zero-point energy, spin–orbit coupling or a Hubbard U. VASP gives the energies, forces and stresses, and our own optimiser moves the atoms and the cell, with the stress corrected for the finite cutoff."}, "values": {"volume_Å3_per_atom": 30.78, "density_g_per_cm3": 6.23, "formation_energy_eV_per_atom": -0.183, "band_gap_eV": 0.0, "magnetic_order": "none"}, "structure": {"cell": {"a": 4.225, "c": 29.87}, "sites": [["Sb", "6c", 0, 0, 0.3932], ["Te", "6c", 0, 0, 0.2149], ["Se", "3a", 0, 0, 0]], "relaxed_in": "optB86b-vdW", "starting_structure": "a measured one from the Crystallography Open Database", "before_relaxation": {"space_group": "R-3m", "cell": {"a": 4.188, "c": 29.937}, "sites": [["Sb", "6c", 0, 0, 0.3942], ["Te", "6c", 0, 0, 0.2146], ["Se", "3a", 0, 0, 0]]}}, "measured": ["Measured at 302 K: a = 4.188 Å and c = 29.937 Å (Anderson and Krause, Acta Crystallographica B, 1974; COD 9007591). The relaxed volume is 1.6% larger. In the measured cell, the relaxed fractional coordinates put every atom within 0.03 Å of its measured place."], "notes_on_the_results": {"notes": ["Relaxed Sb₂Te₂Se: space group R-3m, 5 atoms in the primitive cell, 30.78 Å³ per atom, 6.23 g/cm³", "Neighbours: Sb has 3 Te at 3.00 Å and 3 Se at 3.02 Å [SbTe₃Se₃ octahedron]. Te has 3 Sb at 3.00 Å. Se has 6 Sb at 3.02 Å.", "The strongest bonds, judged by their lengths, form layers, and the shortest contact between those is Te–Te at 3.78 Å.", "DFT ends in this structure both from the starting structure and from a learned potential's guess.", "Formation energy: −0.183 eV per atom, from rhombohedral Sb (space group R-3m), trigonal Te (space group P3_121) and trigonal Se (space group P3_121).", "Magnetism: no moments survive from a start with parallel spins.", "Band gap (optB86b-vdW): none, or under 0.05 eV, as the valence and conduction bands touch or nearly do. They are at most 0.01 eV apart, and the search goes no further. The density of states at the Fermi level, averaged over about 0.1 eV, is under 0.02 per eV per atom."]}, "run_times": {"this_calculation": ["VASP, optB86b-vdW single point, 2 runs (5 atoms, 49 k-points, spin-polarised, light settings): 25 to 26 s each on 16 vCPUs (AMD EPYC).", "The learned potential PET-OMat, finite-difference Hessian to precondition DFT's relaxation, 4 runs (5 atoms): 7 to 12 s each on 4 vCPUs (AMD EPYC), summing to 37 s.", "VASP, optB86b-vdW relaxation, 4 runs (5 atoms): from 71 s (50 k-points, 4 steps) to 2.1 min (100 k-points, 6 steps) on 16 vCPUs, summing to 6.4 min.", "VASP, optB86b-vdW single point with band energies (5 atoms, 144 k-points, bands at 546 k-points): 3.3 min on 16 vCPUs (Intel Xeon).", "Together these used 2.9 vCPU-hours."]}}